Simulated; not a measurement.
{"formula": "Cu2ZnSnS4", "space_group": "I-42m", "property": "point defect", "of": {"defect": "Al on Zn's site"}, "method": {"name": "DD-RSH-CAM supercell at one k-point, with the atoms held where r²SCAN left them after a search in PBEsol, and corrected for its size", "program": "VASP 6.6.1, with our DFT code for the band gap and the permittivities, and pydefect 0.10.1 for the correction", "known_error": "Seventeen donors' levels were 0.19 eV from measured ones on average, but the six deeper than 0.1 eV were 0.4 off and the worst 1.7."}, "notes": ["Those differ slightly, which adds to the error of any difference between the runs, and can by itself fail a check.", "Charges from +1 to −1 were calculated, in a supercell of 48 atoms whose images lie 10.1 Å apart. There, at one mean-value k-point, away from Γ, VASP relaxed eight defect structures with PBEsol, and then, with r²SCAN, the best at each charge that the defect held. A relaxation stops, often at its first step in the second functional, once it is predicted to gain under 4 meV more in the first or 8 meV in the second, and that gain is counted. One that runs out of steps may have up to 50 meV left. The size correction (after Kumagai and Oba) uses a static permittivity of 10.5 to 11.2 by axis, from our DFT code's perturbation theory with r²SCAN. That functional gives this crystal a direct gap of only 0.33 eV, so the permittivity is a rough one, from a coarse k-mesh that avoids the points of high symmetry.", "Only the nearest neighbours are listed, so longer bonds may be left out.", "A shallow level's depth isn't the hybrid's own, since the model takes its mass and permittivity from the study in r²SCAN.", "The remaining notes are on the crystal's structure and ground state.", "r²SCAN puts Cu's and Ag's filled d levels too high, so such a compound's gap is typically 0.6 to 1.1 eV too narrow, and can close."], "caution": "Some of these results are doubtful; see the notes after them.", "values": {"host_band_gap_eV": 1.56, "stable_charges": [1, 0], "transition_levels": [{"charges": "+1/0", "above_valence_band_eV": 1.54, "below_conduction_band_eV": 0.02, "kind": "shallow donor"}]}, "structure": {"cell": {"a": 5.404, "c": 10.855}, "sites": [["Cu", "4d", 0, 0.5, 0.25], ["Zn", "2a", 0, 0, 0], ["Sn", "2b", 0, 0, 0.5], ["S", "8i", 0.2424, 0.2424, 0.1328]], "relaxed_in": "r²SCAN", "starting_structure": "a calculated one from the Materials Project"}, "ground_state": {"method": "r²SCAN", "program": "our DFT code", "energy_above_hull_meV_per_atom": 5, "magnetic_order": "none"}, "notes_on_the_results": {"notes": ["VASP then ran DD-RSH-CAM on three of the defect's structures and on the perfect cell, with the atoms held. Those are the states that were stable in r²SCAN or might become so, and the hybrid hasn't tested any other charge. The valence-band top is the perfect cell's highest level, moved by r²SCAN's step from its k-point to the true top, and the gap of 1.6 eV is DD-RSH-CAM's by our DFT code. These values leave out spin–orbit coupling, which hardly changes the ground state's gap. DD-RSH-CAM's share of exact exchange falls from 100% at short range to 11% at long range, which is the inverse of the crystal's electronic permittivity, and is half way between at 0.4 Å. In our tests DD-RSH-CAM gives Cu₂O its measured gap, but makes those of CuCl, CuBr and CuI 0.5 to 0.8 eV too wide.", "As the Fermi level rises through the gap, the defect's charge goes from +1 to 0. (+1/0) is shallow: no deeper state of its electron was found, and a hydrogen-like model with a calculated band mass of 0.15 free-electron masses binds it by roughly 0.016 eV. No negative state was found to be stable in the gap (though the crossing (+1/−1) lies only 0.38 eV inside the conduction band).", "Counting from the valence-band top, the study from r²SCAN's energies, in HSE06's gap of 1.2 eV, has (+1/0) shallow, about 0.016 eV from the conduction-band bottom by a hydrogen-like model.", "At a charge of +1, it has 4 S at 2.28 Å, where Zn had 4 S at 2.35 Å.", "Another form of this crystal is 3 meV per atom lower, so this one may be unstable to a distortion that this supercell can't hold."]}, "run_times": {"this_property": ["Our DFT code, r²SCAN DFPT permittivity and Born charges with their ground state (8 atoms, 245 k-points, further k-points of its own for the field's response): 35 s on 16 vCPUs (AMD EPYC).", "Our DFT code, RPA@r²SCAN dielectric matrix at one q-point with its ground state (8 atoms, 4 k-points, 661 empty bands, 150 eV screening cutoff): 13 s on 16 vCPUs (AMD EPYC).", "Our DFT code, DD-RSH-CAM single point (8 atoms, 5×5×5 k-mesh): 60 s on 16 vCPUs (AMD EPYC).", "Our DFT code, DD-RSH-CAM's screened stand-in single point with band energies (8 atoms, 5×5×5 k-mesh, bands at 1 k-point): 63 s on 16 vCPUs (AMD EPYC).", "Our DFT code, HSE06 single point with band energies (8 atoms, 5×5×5 k-mesh, bands at 1 k-point): 46 s on 16 vCPUs (AMD EPYC).", "Our DFT code, r²SCAN single point with band energies (8 atoms, 147 k-points, bands at 4 k-points): 7 s on 4 vCPUs (AMD EPYC).", "Our DFT code, r²SCAN DFPT permittivity and Born charges with their ground state (8 atoms, 75 k-points): 5.6 min on 4 vCPUs (AMD EPYC).", "Our DFT code, r²SCAN DFPT Γ-point phonons with their ground state (8 atoms, 75 k-points): 5.6 min on 16 vCPUs (AMD EPYC).", "pydefect, finite-size charge corrections, 13 runs: 2 to 4 s each on 4 vCPUs, summing to 30 s.", "Its runs, timed or not, include those on the perfect crystal, and the semilocal search for the defect's structures."]}}